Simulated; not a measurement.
{"formula": "La3SnO6", "space_group": "Cmc2_1", "property": "Seebeck coefficient against doping and temperature", "of": {"carriers": "electrons"}, "method": {"name": "Boltzmann equation at a constant relaxation time, on HSE06's bands with spin–orbit coupling, as our own script fitted them to its levels and r²SCAN's", "program": "The DFT code and BoltzTraP2 26.3.1", "known_error": "In our tests on five undoped semimetals at 300 K, it had the wrong sign in two, and missed the measured coefficients by 8 to 79 μV/K, while it gave another, Fe₂VAl, a false gap of about 1 eV. In later tests with the DFT code on ScAs and WSi₂, whose bands overlap by over 1 eV, it had the right signs, and missed their small coefficients by up to 7 μV/K. In our tests on 16 doped crystals with gaps under 1 eV in r²SCAN, it missed 66 measured coefficients by 20 μV/K in the median, and nine in ten by under 70."}, "notes": ["BoltzTraP2 interpolated the bands from 533 k-points that symmetry leaves distinct, and misses further points near the edges by about 3 meV.", "The undoped values hang on the gap, and the coefficient above all on the assumption that electrons and holes have the same relaxation time.", "Each mass is that of one parabolic band with as many electrons and the same conductivity or Seebeck coefficient. Those are of the electrons alone, and count the undoped crystal's own among them. The Seebeck mass is null where no such band was found.", "While one sign of carrier conducts, the coefficient depends on how the relaxation time changes with energy, and not on its length. The second set of values has scattering in proportion to the density of states, which in doped crystals missed measurements by more, nearly always falling short, and sometimes had the wrong sign.", "Doping only moves the Fermi level in the static crystal's bands, which is crude at 10²¹ per cm³. Phonon drag and polarons are left out, and whether the crystal can be so doped or so heated isn't calculated."], "caution": "Some of these results are doubtful; see the notes after them.", "structure": {"cell": {"a": 9.49, "b": 11.815, "c": 5.884}, "sites": [["La", "4a", 0, 0.1029, 0], ["La", "8b", 0.1983, 0.3914, 0.0483], ["Sn", "4a", 0, 0.335, 0.5611], ["O", "4a", 0, 0.273, 0.2232], ["O", "4a", 0, 0.4793, 0.7962], ["O", "8b", 0.1515, 0.2461, 0.7365], ["O", "8b", 0.1596, 0.0117, 0.2748]], "relaxed_in": "r²SCAN", "starting_structure": "a calculated one from the Alexandria database"}, "values": {"net_doping_per_cm3": [1e+18, 1e+19, 1e+20, 1e+21], "seebeck_coefficient_microvolt_per_K": {"300 K": [0, -3, -23, 3], "600 K": [1, 0, -4, 5], "900 K": [2, 1, 0, 6]}, "seebeck_coefficient_with_scattering_by_density_of_states_microvolt_per_K": {"300 K": [2, -1, -23, 5], "600 K": [3, 2, -2, 9], "900 K": [4, 3, 3, 14]}, "seebeck_coefficient_by_axis_microvolt_per_K": {"a": {"300 K": [2, 7, 55, -49], "600 K": [3, 6, 39, -8], "900 K": [4, 6, 27, -18]}, "b": {"300 K": [2, 6, 50, -41], "600 K": [2, 5, 36, 41], "900 K": [3, 5, 27, 28]}, "c": {"300 K": [0, -3, -24, 3], "600 K": [1, 0, -5, 5], "900 K": [1, 1, 0, 6]}}, "conductivity_over_relaxation_time_1e18_per_ohm_m_s": {"300 K": [35, 35, 38, 43], "600 K": [41, 41, 41, 43], "900 K": [42, 42, 42, 42]}, "conductivity_over_relaxation_time_by_axis_1e18_per_ohm_m_s": {"a": {"300 K": [1.1, 1.0, 0.91, 0.059], "600 K": [0.65, 0.65, 0.61, 0.086], "900 K": [0.47, 0.47, 0.46, 0.15]}, "b": {"300 K": [2.2, 2.2, 1.9, 0.079], "600 K": [1.4, 1.4, 1.3, 0.14], "900 K": [1.0, 1.0, 1.0, 0.28]}, "c": {"300 K": [100, 100, 110, 130], "600 K": [120, 120, 120, 130], "900 K": [130, 130, 130, 130]}}, "undoped_seebeck_coefficient_microvolt_per_K": {"300 K": 0, "600 K": 1, "900 K": 2}, "undoped_seebeck_coefficient_with_scattering_by_density_of_states_microvolt_per_K": {"300 K": 2, "600 K": 3, "900 K": 4}, "undoped_seebeck_coefficient_by_axis_microvolt_per_K": {"a": {"300 K": 2, "600 K": 2, "900 K": 3}, "b": {"300 K": 2, "600 K": 2, "900 K": 3}, "c": {"300 K": 0, "600 K": 1, "900 K": 1}}, "undoped_conductivity_over_relaxation_time_1e18_per_ohm_m_s": {"300 K": 35, "600 K": 41, "900 K": 42}, "undoped_conductivity_over_relaxation_time_by_axis_1e18_per_ohm_m_s": {"a": {"300 K": 1.1, "600 K": 0.65, "900 K": 0.47}, "b": {"300 K": 2.2, "600 K": 1.4, "900 K": 1.0}, "c": {"300 K": 100, "600 K": 120, "900 K": 130}}, "undoped_carriers_of_each_sign_per_cm3": {"300 K": 6.5e+19, "600 K": 1.3e+20, "900 K": 1.9e+20}, "fermi_level_above_the_conduction_band_bottom_eV": {"300 K": [0.0, 0.0, 0.03, 0.28], "600 K": [0.0, 0.0, 0.03, 0.28], "900 K": [0.0, 0.0, 0.03, 0.27]}, "conductivity_mass_in_electron_masses": {"300 K": [0.1, 0.1, 0.12, 0.65], "600 K": [0.18, 0.18, 0.2, 0.66], "900 K": [0.26, 0.26, 0.28, 0.69]}, "seebeck_mass_in_electron_masses": {"300 K": [1.0, 0.99, 0.81, null], "600 K": [0.65, 0.65, 0.58, null], "900 K": [0.53, 0.53, 0.5, 0.05]}, "highest_power_factor_over_relaxation_time_1e10_W_per_m_K2_s": {"300 K": 2.1, "600 K": 0.17, "900 K": 0.0081}, "doping_at_that_power_factor_per_cm3": {"300 K": 1e+20, "600 K": 2e+20, "900 K": 3e+20}, "seebeck_coefficient_at_that_power_factor_microvolt_per_K": {"300 K": -23, "600 K": -6, "900 K": -1}, "gap_of_these_bands_eV": 0.0}, "ground_state": {"method": "r²SCAN", "program": "dft", "energy_above_hull_meV_per_atom": 118, "magnetic_order": "none"}, "notes_on_the_results": {"notes": ["The bands are r²SCAN's, corrected by a fit to HSE06's own levels at 38 k-points. Near the edges the fit misses a point that is left out of it by about 1 meV, on average.", "The bands have next to no gap or overlap, against next to no gap or overlap in r²SCAN with spin–orbit coupling. A narrow gap or an overlap can change much with the method, and these results with it. HSE06 was made self-consistent on a thin k-mesh, which can widen a narrow gap by about 0.05 eV. HSE06 places f bands only roughly, so these results would be unreliable if the narrow f bands of La lay near a band edge, which this calculation doesn't tell.", "Within 0.3 eV of their bottom, the conduction bands have minima at the zone-boundary point k = (0, 0, 0.5) (one valley). Here k is in the reciprocal axes of the conventional cell. Valleys with a barrier of under 15 meV between them count as one.", "If the real crystal has a gap, even HSE06 may leave it too narrow or closed, since the structure was relaxed without one, which can move the bonds that set it.", "The undoped crystal's own electrons and holes change the coefficient by 10 μV/K or more up to 10²⁰ per cm³ at 300 K, up to 10²⁰ at 600 K and up to 10²¹ at 900 K, and the second set's often at heavier doping and lower temperature too. Those values, of which some even have their sign reversed, hang on the gap, and on giving electrons and holes the same relaxation time.", "The values without an axis are for grains of all orientations side by side. It can conduct under 5% as well along a and along b as it does at best, so the coefficient there is of little use, and a few carriers of the other sign can set it.", "The highest power factor is sought among the dopings of 10¹⁷ to 10²¹ per cm³ that give the coefficient the carriers' own sign, and leave the Fermi level within 0.5 eV of the gap. At 300, 600 and 900 K its coefficient is under 100 μV/K in size, so the carriers' own conduction of heat would leave a poor thermoelectric.", "The remaining notes are on the crystal's structure and ground state.", "The ground state's bands, in r²SCAN, touch or overlap only slightly, and that functional can close a real gap."]}, "run_times": {"this_property": ["r²SCAN+SOC single point with band energies, 9 runs (20 atoms, 180 k-points): from 33 s (bands at 8 k-points) to 5.2 min (bands at 65 k-points) on 16 vCPUs, summing to 25 min.", "Gaussian-process model of a hybrid's correction to the bands, 3 runs: 1 to 2 s each on 4 vCPUs (AMD EPYC), summing to 5 s.", "HSE06+SOC single point with band energies, 5 runs (20 atoms, 3×3×3 k-mesh, bands at 6 k-points, light settings): 3.4 to 4.6 min each on 32 vCPUs (Intel Xeon), summing to 20 min.", "BoltzTraP2, band interpolation and Boltzmann transport (20 atoms, 4 bands, 533 irreducible k-points): 8 s on 4 vCPUs (AMD EPYC).", "BoltzTraP2, band interpolation and search for valleys (20 atoms, 4 bands, 533 irreducible k-points): 7 s on 4 vCPUs (AMD EPYC).", "Together these used 17 vCPU-hours."]}}